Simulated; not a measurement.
{"formula": "Rb2MnH5", "space_group": "P4/mmm", "property": "phonon spectrum", "method": {"name": "harmonic phonons by finite displacements in r²SCAN", "program": "The DFT code for the forces and phonopy 4.13 for the interpolation, with our own scripts for the force constants and sums", "known_error": "In our tests of r²SCAN on magnetic insulators, mostly with a U, the highest optical frequency at Γ, without any longitudinal shift, was typically 1% from the measured one and at worst 35% (17 crystals), and the entropy, which lacks the spins' part, up to 22% too low (4)."}, "notes": ["The force constants are from frozen waves at 9 distinct wavevectors, on a superlattice that is at least 12 Å across.", "The LO–TO splitting is from Born charges and ε∞ found by perturbation theory with PBEsol+U, on the crystal as relaxed in PBEsol+U, with a U of 3.9 eV on Mn, so the longitudinal modes and the highest frequency are less sure than the rest.", "The sums over the modes are given whether or not the crystal survives to each temperature, and leave out anharmonicity, thermal expansion and the spins' part.", "An instability between the calculated wavevectors could be missed, as could a weak one to a uniform strain.", "The Debye temperature is that of a Debye spectrum with the same mean frequency, and can lie far from the usual one, which rests on the sound waves.", "The dispersion's lines are in the reciprocal axes of the conventional cell, and run from Γ up to the wave that doubles the primitive cell. A point with * is interpolated, which is least sure for the lowest branches, and can make a real mode imaginary. At ζ = 0 the longitudinal modes have their shift for that direction.", "The remaining notes are on the crystal's structure and ground state.", "r²SCAN can choose the wrong magnetic order, or give one to a crystal that really has none."], "caution": "The crystal's structure or ground state is in some doubt; see the notes after the results.", "structure": {"cell": {"a": 6.038, "c": 4.01}, "sites": [["Rb", "2e", 0, 0.5, 0.5], ["Mn", "1a", 0, 0, 0], ["H", "1b", 0, 0, 0.5], ["H", "4j", 0.1987, 0.1987, 0]], "relaxed_in": "r²SCAN", "starting_structure": "a calculated one, made by putting other elements into a structure from the Materials Project or the Crystallography Open Database and relaxing it with the learned potential PET-OMat"}, "values": {"has_imaginary_modes": false, "highest_frequency_cm-1": 1539, "optical_frequencies_at_gamma_cm-1": [65, 65, 69, 120, 131, 131, 448, 524, 622, 622, 632, 632, 636, 639, 639, 825, 883, 1375, 1375, 1397, 1539], "frequencies_at_zone_boundary_cm-1": {"M": [17, 68, 68, 73, 80, 105, 110, 124, 124, 450, 530, 626, 626, 631, 631, 643, 681, 681, 789, 879, 1409, 1409, 1456, 1531], "X": [35, 45, 48, 52, 69, 105, 114, 130, 133, 449, 527, 618, 632, 632, 635, 636, 639, 682, 819, 881, 1353, 1414, 1466, 1534], "A": [35, 63, 69, 78, 78, 78, 145, 145, 168, 450, 450, 458, 620, 620, 648, 680, 798, 818, 818, 911, 1368, 1368, 1446, 1499], "Z": [42, 42, 87, 87, 90, 103, 133, 133, 158, 433, 433, 439, 634, 634, 652, 740, 796, 796, 798, 921, 1371, 1371, 1391, 1514], "R": [47, 50, 75, 80, 86, 96, 131, 147, 163, 435, 449, 450, 622, 633, 650, 707, 797, 798, 819, 915, 1346, 1408, 1411, 1504]}, "dispersion_cm-1": {"(ζ, 0, 0)": {"ζ = 0": [0, 0, 0, 65, 66, 69, 120, 131, 162, 448, 524, 622, 622, 633, 636, 639, 639, 659, 825, 883, 1375, 1397, 1446, 1540], "ζ = 1/8*": [10, 16, 25, 63, 69, 69, 119, 131, 159, 448, 525, 621, 624, 632, 636, 639, 639, 663, 824, 883, 1370, 1401, 1449, 1539], "ζ = 1/4*": [20, 31, 42, 59, 69, 79, 117, 130, 152, 448, 526, 620, 627, 632, 636, 637, 639, 671, 822, 882, 1362, 1408, 1456, 1537], "ζ = 3/8*": [29, 41, 50, 53, 69, 95, 115, 130, 141, 449, 527, 618, 631, 632, 636, 636, 639, 679, 820, 881, 1355, 1413, 1463, 1535], "ζ = 1/2": [35, 45, 48, 52, 69, 105, 114, 130, 133, 449, 527, 618, 632, 632, 635, 636, 639, 682, 819, 881, 1353, 1414, 1466, 1534]}, "(ζ, ζ, 0)": {"ζ = 0": [0, 0, 0, 65, 66, 69, 120, 131, 162, 448, 524, 622, 622, 633, 636, 639, 639, 659, 825, 883, 1375, 1397, 1446, 1540], "ζ = 1/8*": [23, 24, 28, 64, 69, 70, 118, 129, 158, 448, 525, 623, 623, 636, 636, 638, 639, 663, 823, 882, 1379, 1393, 1451, 1538], "ζ = 1/4*": [33, 44, 54, 69, 69, 80, 114, 126, 147, 449, 527, 625, 625, 634, 635, 641, 650, 671, 814, 881, 1390, 1392, 1457, 1536], "ζ = 3/8*": [25, 61, 69, 69, 78, 97, 108, 124, 134, 450, 529, 626, 626, 632, 632, 642, 670, 678, 799, 880, 1402, 1403, 1458, 1532], "ζ = 1/2": [17, 68, 68, 73, 80, 105, 110, 124, 124, 450, 530, 626, 626, 631, 631, 643, 681, 681, 789, 879, 1409, 1409, 1456, 1531]}, "(0, 0, ζ)": {"ζ = 0": [0, 0, 0, 65, 65, 69, 120, 131, 131, 448, 622, 622, 633, 633, 636, 639, 639, 725, 825, 941, 1375, 1375, 1397, 1540], "ζ = 1/8*": [24, 24, 42, 66, 66, 73, 126, 130, 130, 446, 563, 563, 627, 627, 638, 699, 699, 725, 821, 942, 1375, 1375, 1396, 1535], "ζ = 1/4": [38, 38, 74, 74, 75, 81, 130, 130, 140, 443, 497, 497, 630, 630, 644, 726, 750, 750, 811, 941, 1373, 1373, 1394, 1524], "ζ = 3/8*": [42, 42, 83, 83, 88, 96, 131, 131, 153, 440, 450, 450, 633, 633, 650, 734, 784, 784, 802, 929, 1372, 1372, 1392, 1516], "ζ = 1/2": [42, 42, 87, 87, 90, 103, 133, 133, 158, 433, 433, 439, 634, 634, 652, 740, 796, 796, 798, 921, 1371, 1371, 1391, 1514]}}, "density_of_states": {"bin_width_cm-1": 100, "percent_of_modes": [25, 13, 0, 0, 8, 4, 17, 7, 5, 3, 0, 0, 0, 7, 6, 4]}, "mean_frequency_cm-1": 573, "mean_frequency_by_element_cm-1": {"Rb": 72, "Mn": 166, "H": 856}, "debye_temperature_of_the_mean_frequency_K": 1100, "widest_gap_cm-1": 404, "branch_groups": [{"branches": 9, "range_cm-1": [0, 168], "kinetic_energy_percent": {"Rb": 67, "Mn": 32}}, {"branches": 10, "range_cm-1": [433, 825], "kinetic_energy_percent": {"H": 99}}, {"branches": 1, "range_cm-1": [879, 942], "kinetic_energy_percent": {"H": 100}}, {"branches": 3, "range_cm-1": [1346, 1466], "kinetic_energy_percent": {"H": 97}}, {"branches": 1, "range_cm-1": [1499, 1539], "kinetic_energy_percent": {"H": 100}}], "zero_point_energy_meV_per_atom": 106.7, "vibrational_free_energy_meV_per_atom": {"50 K": 106, "100 K": 103, "200 K": 90, "298 K": 71, "600 K": -14, "1000 K": -175}, "vibrational_entropy_J_per_K_mol_atoms": {"50 K": 3.9, "100 K": 8.8, "200 K": 15.5, "298 K": 20.7, "600 K": 33.0, "1000 K": 44.1}, "isochoric_heat_capacity_J_per_K_mol_atoms": {"50 K": 5.7, "100 K": 8.3, "200 K": 11.6, "298 K": 14.7, "600 K": 20.3, "1000 K": 22.9}, "isochoric_specific_heat_at_298_K_J_per_g_K": 0.51, "mean_on_site_force_constant_N_per_m": {"Rb": 31, "Mn": 235, "H": 51}, "rms_displacement_along_one_axis_at_298_K_Å": {"Rb": 0.166, "Mn": 0.121, "H": 0.191}, "rms_displacement_along_one_axis_at_0_K_Å": {"Rb": 0.057, "Mn": 0.052, "H": 0.155}, "rms_displacement_by_axis_at_298_K_Å": {"Rb": {"c": 0.135, "perpendicular to c": 0.18}, "Mn": {"c": 0.116, "perpendicular to c": 0.123}, "H": {"c": 0.191, "perpendicular to c": 0.191}}}, "ground_state": {"method": "r²SCAN", "program": "dft", "energy_above_hull_meV_per_atom": 16, "magnetic_order": "antiferromagnetic"}, "notes_on_the_results": {"notes": ["The optical frequencies at Γ are without the shift of the longitudinal modes, which takes none above the highest.", "The zone's boundary is listed only where a wave doubles the cell. The softest mode there has 99% of its kinetic energy on Rb, and moves the atoms mostly perpendicular to c. Rb moves furthest.", "The forces are those of its calculated antiferromagnetic order at 0 K.", "The remaining notes are on the crystal's structure and ground state.", "Without a U, the gap in r²SCAN of a compound with moments on an open d shell can be several times too narrow."]}, "run_times": {"this_property": ["r²SCAN single point, 38 runs (spin-polarised): from 12 s (16 atoms, 256 k-points) to 3.6 min (32 atoms, 128 k-points) on 16 vCPUs, summing to 49 min.", "PBEsol+U single point, 6 runs (16 atoms, spin-polarised): from 15 s (36 k-points) to 46 s (256 k-points) on 4 vCPUs (Intel Xeon), summing to 2.4 min.", "PBEsol+U search for the lowest filling of the orbitals, 2 runs (16 atoms, 8 k-points, spin-polarised, light settings): 4 to 8 s each on 4 vCPUs (Intel Xeon).", "PBEsol+U relaxation (16 atoms, 64 k-points, spin-polarised, 6 steps): 9 s on 16 vCPUs (Intel Xeon).", "PBEsol+U single point with band energies, 2 runs (16 atoms, 150 k-points, spin-polarised): 8 s (bands at 25 k-points) and 16 s (bands at 67 k-points) on 16 vCPUs (Intel Xeon).", "PBEsol+U DFPT permittivity and Born charges with their ground state (16 atoms, 150 k-points, further k-points of its own for the field's response, spin-polarised): 37 s on 16 vCPUs (Intel Xeon).", "phonopy, phonon spectrum and thermal properties from given force constants (8 atoms): 1 s on 4 vCPUs (AMD EPYC).", "phonopy, phonon density of states from given force constants (8 atoms): 1 s on 4 vCPUs (AMD EPYC).", "phonopy, phonon dispersion from given force constants (8 atoms): 2 s on 4 vCPUs (AMD EPYC).", "Together these used 13 vCPU-hours."]}}